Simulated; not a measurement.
{"formula": "C15H19NO3S", "space_group": "P-1", "property": "orbital make-up of the electronic states", "method": {"name": "r²SCAN+rVV10, with Löwdin's projections of the states", "program": "our DFT code", "known_error": "In our tests on 61 crystals, our DFT code and VASP agreed within 0.05 eV on a centre and 1 point on a share nine times in ten, but another choice of orbitals often changes a share by 10 to 60% of itself, and typically moves a centre by 0.1 eV, or by 0.3 for an early metal's d and 0.7 for a metal's p."}, "notes": ["Our DFT code projects the states on free atoms' orbitals, made orthogonal by Löwdin's method, and our own script averages over energy, so counts and shares are approximate.", "A shell's centre is the mean energy of the middle 80% of its filled states, over all its element's atoms, and its marks are the means around their 10% and 90% points. Its count includes its share of the bonds, so a formally empty shell has one too.", "What a shell has below the lowest energy that is counted, as in the 2s bands of N, O and F, is left out, so its count can be short.", "Energies are from the valence-band top, and states are counted down to −12 eV. A shell may have gaps between its marks, so its centre is a mean and needn't be a level. Weight in a distant band can pull a mark far out, and the centre too.", "The shares of the highest filled and the lowest empty state are means over any states that are degenerate with them. Those within 0.3 eV can differ, since a flatter band nearby can outweigh that state.", "The rest of the states lies in shells that aren't named, such as most elements' outer s, or in no orbital, as between the atoms.", "The remaining notes are on the crystal's structure and ground state.", "In a crystal of molecules, the gap in r²SCAN+rVV10 was typically 35 to 45% narrower than by G₀W₀ in our tests."], "structure": {"cell": {"a": 7.625, "b": 9.454, "c": 9.601, "alpha": 94.41, "beta": 102.05, "gamma": 97.64}, "sites": [["C", "2i", 0.0183, 0.0173, 0.1954], ["C", "2i", 0.0279, 0.2119, 0.6853], ["C", "2i", 0.0912, 0.9103, 0.2735], ["C", "2i", 0.1323, 0.1317, 0.1622], ["C", "2i", 0.139, 0.1683, 0.5766], ["C", "2i", 0.2027, 0.5438, 0.1204], ["C", "2i", 0.2199, 0.4062, 0.4804], ["C", "2i", 0.2444, 0.8877, 0.9142], ["C", "2i", 0.264, 0.5315, 0.7327], ["C", "2i", 0.2789, 0.9249, 0.3196], ["C", "2i", 0.2811, 0.3011, 0.5877], ["C", "2i", 0.2994, 0.3746, 0.7446], ["C", "2i", 0.3195, 0.1428, 0.21], ["C", "2i", 0.3938, 0.0405, 0.29], ["C", "2i", 0.4848, 0.3739, 0.8399], ["H", "2i", 0.0611, 0.7147, 0.3635], ["H", "2i", 0.0557, 0.141, 0.4682], ["H", "2i", 0.0769, 0.2114, 0.0982], ["H", "2i", 0.0714, 0.3951, 0.4531], ["H", "2i", 0.1131, 0.4886, 0.1801], ["H", "2i", 0.1202, 0.5317, 0.731], ["H", "2i", 0.1686, 0.6508, 0.1056], ["H", "2i", 0.1981, 0.7841, 0.8494], ["H", "2i", 0.2114, 0.882, 1.0192], ["H", "2i", 0.1927, 0.4818, 0.0175], ["H", "2i", 0.2026, 0.0753, 0.608], ["H", "2i", 0.2242, 0.2254, 0.869], ["H", "2i", 0.2711, 0.39, 0.3836], ["H", "2i", 0.335, 0.8436, 0.3818], ["H", "2i", 0.3439, 0.6051, 0.8234], ["H", "2i", 0.3901, 0.9157, 0.9274], ["H", "2i", 0.4056, 0.2323, 0.1825], ["H", "2i", 0.4113, 0.2744, 0.573], ["H", "2i", 0.4604, 0.9506, 0.672], ["O", "2i", 0.1657, 0.998, 0.8425], ["O", "2i", 0.3828, 0.5531, 0.2086], ["O", "2i", 0.4897, 0.6848, 0.0511], ["N", "2i", 0.1623, 0.2949, 0.8071], ["S", "2i", 0.3139, 0.5853, 0.5674]], "relaxed_in": "r²SCAN+rVV10", "starting_structure": "a measured one from the Crystallography Open Database"}, "values": {"filled_shells": {"C 2p": {"electrons_per_atom": 2.8, "centre_eV": -5.29, "lower_mark_eV": -9.3, "upper_mark_eV": -1.9}, "H 1s": {"electrons_per_atom": 0.7, "centre_eV": -5.66, "lower_mark_eV": -9.7, "upper_mark_eV": -2.9}, "O 2p": {"electrons_per_atom": 4.3, "centre_eV": -4.71, "lower_mark_eV": -8.2, "upper_mark_eV": -1.7}, "N 2p": {"electrons_per_atom": 3.8, "centre_eV": -3.98, "lower_mark_eV": -9.0, "upper_mark_eV": -0.5}, "S 3p": {"electrons_per_atom": 4.0, "centre_eV": -2.21, "lower_mark_eV": -5.9, "upper_mark_eV": -0.1}}, "shares_within_0.3_eV_of_the_valence_band_top_percent": {"S 3p": 70, "C 2p": 12, "N 2p": 7, "H 1s": 6, "O 2p": 2, "the rest": 3}, "shares_within_0.3_eV_of_the_conduction_band_bottom_percent": {"C 2p": 78, "O 2p": 7, "S 3p": 2, "H 1s": 2, "the rest": 9}, "shares_of_the_highest_filled_state_percent": {"S 3p": 82, "C 2p": 7, "H 1s": 6, "N 2p": 1, "O 2p": 1, "the rest": 2}, "shares_of_the_lowest_empty_state_percent": {"C 2p": 79, "O 2p": 4, "S 3p": 3, "H 1s": 3, "the rest": 11}}, "ground_state": {"method": "r²SCAN+rVV10", "program": "our DFT code", "energy_above_hull_meV_per_atom": 178, "magnetic_order": "none"}, "notes_on_the_results": {"notes": ["The remaining notes are on the crystal's structure and ground state.", "Its volume ends 7% smaller than in the measured structure from which it began. The calculation leaves out thermal and zero-point expansion."]}, "run_times": {"this_property": ["Our DFT code, r²SCAN+rVV10 single point with density of states (78 atoms, 36 k-points, 288-point k-mesh for the density of states): 2.2 min on 16 vCPUs (AMD EPYC)."]}}